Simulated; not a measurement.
{"what": "Modifying a surface, as before an etch: O replaced by 2 Br, on bare monoclinic ZrO₂(-111)", "coverage": "7 exchanges in the cell, which is 5.3 per nm², or 7/3 for each (1×1) cell of the unreconstructed face", "series": "The coverage changes, through 1, 2, 4, 7 and 9 in the cell.", "method": "Plane-wave PAW DFT in our DFT code, with a smooth cutoff centred on 570 eV, a Γ-centred 2×2 mesh, a dipole correction, and Gaussian smearing of 0.02 eV, extrapolated to zero. Slabs and gases were relaxed in r²SCAN+rVV10. RPBE, rev-vdW-DF2 and HSE06 are single points on the r²SCAN+rVV10 structures and lattice, and of those only rev-vdW-DF2 has dispersion. The cell keeps the untreated lattice, so a modified layer can be strained. Energies have no zero-point, thermal or spin–orbit terms, and none is a barrier. Each slab's energy had a search for lower electronic states, spin-polarised ones included (a lighter one in HSE06). Each gas is the lowest of a few shapes, in each functional's own lowest spin, which needn't be the measured ground state.", "starting_surface": "Zr₃₆O₇₂, over 133.1 Å². The slab was cut from the bulk crystal, with 3 trilayers, of which the lowest is held. Its back is bare and relaxed.", "search": "Basin hopping with short anneals, on the learned potentials PET-MAD-XS and PET-MAD-S (1.6), which have no spin, tried 12,518 structures, with the added atoms on the surface, in its bonds and beneath it. From the lowest, 200 more were tried on another learned potential. The lowest structures on like materials, at a neighbouring coverage (after a further search) and with other added elements were also tried here, first on a learned potential. The structure shown was missed by this coverage's own search, and made from the lowest on a material with other elements of the same groups. The surface's own atoms could move, but none was added or lost beyond the exchange, which fixes only the net composition. A structure didn't count if a molecule had come off, if two like added atoms had bonded, if one lay among the held atoms, or if it stood over 6 Å above the starting top. DFT calculated 19 of them and relaxed 12, with PET-MAD-S choosing the optimiser's steps. The lowest in this cell needn't be the real surface's form, nor one that it can reach.", "known_errors": "This surface's values haven't been checked against measurements. On elemental metals, r²SCAN+rVV10 overbound 14 measured adatoms by a mean 12% of their bonds (0.41 eV), and RPBE erred by 5%. Against nine measured enthalpies of reactions among main-group gases, the bare electronic energies were off by a mean 2% (0.16 eV) in r²SCAN+rVV10, 8% in RPBE, 5% in rev-vdW-DF2 and 2% in HSE06. Against four of tungsten's fluorides, which also lack spin–orbit coupling, r²SCAN+rVV10 overbound by a mean 7% (0.9 eV). Removal energies haven't been checked against measurements, and aren't etch rates. They can jump by several eV between coverages, with how well the hole heals. Of about 1,600 whose remaining atoms another calculation also reached, a fifth were over 10% lower with the rest in its lowest known form. RPBE's removal energies can be far below the others'. In one test each on Si, TiN and HfO₂, relaxing the slabs in RPBE at its own volume raised them by 1, 5 and 19% (up to 0.65 eV), which closed under a fifth of that difference. A second search, twice as hard and from another seed, ended over 0.05 eV a cell above or below the first in 3 of 78 plain overlayers, and in 33 of 76 rebuilt layers. Those 33 differed by a median 3% of the mean reaction energy (0.04 eV), and four by over 10%. On the same structures and one k-point, VASP differed from our DFT code by a mean 0.7% in both 173 reaction energies (0.01 eV) and 100 removal energies (0.03 eV). Lower structures can still have been missed. A rebuilt layer's shift of levels depends on the structure that its search ended in, which all the methods share. In 76 such layers a second search moved it by a mean 22% (0.24 eV) in r²SCAN+rVV10, and by up to 2 eV, with a change of sign. It moved 78 plain overlayers' shifts by a mean 4%, and seven of those by 0.05 to 0.5 eV.", "lowest_structure_in_r²SCAN+rVV10": "Back bonds broken in the cell, besides those of the atoms that were exchanged: 4. Added atoms that lie beneath a neighbour: 1. Atoms other than H, N, O, S and halogens that lie over 1.2 Å from the starting places that they best match: 2 Zr (up to 5.0 Å; 2 lifted by over 1.5 Å, and at most 3.4).", "reaction_energies_eV (negative is downhill)": [{"reaction": "O(surface) + 2 HBr(g) → 2 Br(surface) + H₂O(g)", "mean_from_the_starting_surface": {"r²SCAN+rVV10": -1.07, "RPBE": -0.32, "rev-vdW-DF2": -0.87, "HSE06": -0.77}, "methods_on_its_sign": "they agree", "mean_from_4_to_7_in_the_cell": {"r²SCAN+rVV10": 0.06, "RPBE": 0.27, "rev-vdW-DF2": 0.1, "HSE06": 0.21}}, {"reaction": "O(surface) + Br₂(g) → 2 Br(surface) + 1/2 O₂(g)", "mean_from_the_starting_surface": {"r²SCAN+rVV10": 0.37, "RPBE": 1.09, "rev-vdW-DF2": 0.66, "HSE06": 0.76}, "methods_on_its_sign": "they agree"}], "taking_off_an_atom": {"about": "The energy to take one atom of the surface into the gas, alone or with ligands from within 5 Å. PET-MAD-S ranked up to 12 unlike atoms that have enough within that reach, mostly with only their own and the nearest others, and DFT relaxed what the easiest of those left behind. That had no further search, so each value is an upper bound on its reaction's energy in this cell. A lone atom was taken from a modified site. Bonds and moves are net changes, since a like atom can drop into the hole. Only these products were tried.", "from_this_surface": [{"leaves_as": "ZrBr₄(g)", "its_unpaired_electrons_in_r²SCAN+rVV10": 0, "energy_eV": {"r²SCAN+rVV10": 2.65, "RPBE": -0.13, "rev-vdW-DF2": 2.23, "HSE06": 1.29}, "methods_on_the_sign": "they disagree, though the two with dispersion agree", "bonds_cut": {"Zr–O": 1, "Zr–Br": 5}, "net_bonds_gained_by_the_rest": {"Zr–Br": 1}, "its_ligands": "It had 4 of its 4 ligands, but by the net change it left 1 of those behind, and took 1 from other atoms.", "atoms_tried": 10, "largest_move_of_the_rest_Å": 1.49}]}, "the_modified_layer": {"about": "All in r²SCAN+rVV10, as means over each group. For the surface's own atoms, two numbers are the values before and after the modification. Bonds are judged by distance. A back bond joins two of the starting surface's atoms, other than H and terminal groups, and counts as broken once it's 25% longer or another atom has gone into it. ICOHP (more negative for a stronger covalent bond, and not a bond energy) and the bond order ICOBI come from our DFT code's own, still provisional projection, and compare only between bonds of the same elements. Bader's charges are left out where their basins are in doubt. Löwdin's depend on the projection, and show only trends.", "added_atoms": [{"atoms": "10 Br, bonded to 2 Zr", "height_over_those_Å": 1.42, "Bader_charge_e": -0.62, "Löwdin_charge_e": -0.24, "Br–Zr": {"length_Å": 2.759, "range_Å": [2.61, 2.99], "ICOHP_eV": -2.82, "ICOBI": 0.5}}, {"atoms": "3 Br, bonded to 1 Zr", "height_over_those_Å": 1.72, "Bader_charge_e": -0.56, "Löwdin_charge_e": -0.26, "Br–Zr": {"length_Å": 2.515, "ICOHP_eV": -4.79, "ICOBI": 1.04}}, {"atoms": "1 Br, bonded to 2 Zr, with at least one of those over 0.6 Å above it", "height_over_those_Å": 0.64, "Bader_charge_e": -0.62, "Löwdin_charge_e": -0.29, "Br–Zr": {"length_Å": 2.849, "range_Å": [2.71, 2.99], "ICOHP_eV": -2.51, "ICOBI": 0.48}}], "lowest_and_highest_added_atom_over_the_starting_top_Å": [-2.03, 4.35], "mean_distance_to_the_nearest_like_added_atom_Å": {"Br": 3.49}, "the_surface's_atoms": [{"atoms": "6 Zr, bonded to 1 Br of the added atoms", "rise_Å": 0.04, "Bader_charge_e": [2.65, 2.63], "change_of_Löwdin_charge_e": -0.1, "back_bonds_an_atom": {"before": 6.2, "kept": 5.7, "lost_in_the_exchange": 0.5}, "kept_back_bonds": {"to": "O", "length_Å": [2.134, 2.127], "ICOHP_eV": [-4.3, -4.31], "ICOBI": [0.578, 0.561]}}, {"atoms": "5 Zr, bonded to 2 Br of the added atoms", "rise_Å": -0.09, "Bader_charge_e": [2.65, 2.58], "change_of_Löwdin_charge_e": -0.12, "back_bonds_an_atom": {"before": 6.6, "kept": 4.8, "lost_in_the_exchange": 1.8}, "kept_back_bonds": {"to": "O", "length_Å": [2.216, 2.112], "ICOHP_eV": [-3.58, -4.44], "ICOBI": [0.468, 0.589]}}, {"atoms": "1 lifted Zr, bonded to 4 Br of the added atoms", "rise_Å": 3.44, "Bader_charge_e": [2.65, 2.34], "change_of_Löwdin_charge_e": -0.42, "back_bonds_an_atom": {"before": 6.0, "kept": 1.0, "broken": 2.0, "lost_in_the_exchange": 3.0}, "kept_back_bonds": {"to": "O", "length_Å": [2.174, 1.915], "ICOHP_eV": [-3.83, -7.03], "ICOBI": [0.524, 1.049]}}, {"atoms": "1 lifted Zr, bonded to 5 Br of the added atoms", "rise_Å": 2.24, "Bader_charge_e": [2.65, 2.35], "change_of_Löwdin_charge_e": -0.47, "back_bonds_an_atom": {"before": 6.0, "kept": 1.0, "broken": 2.0, "lost_in_the_exchange": 3.0}, "kept_back_bonds": {"to": "O", "length_Å": [2.281, 2.081], "ICOHP_eV": [-3.3, -4.63], "ICOBI": [0.457, 0.632]}}], "broken_back_bonds_in_the_cell": 4}, "levels_eV": {"about": "The edges are the highest filled and lowest empty levels on the mesh, from the vacuum over the top face. The whole slab's are often states of its untreated back, so the upper half's take only levels with a third or more of their weight above about the starting slab's middle, and can jump by 1 eV or more as a level crosses that share. They are a thin slab's, which may be surface states, and aren't the bulk's ionisation energy or electron affinity.", "edges": {"r²SCAN+rVV10": {"before": {"whole_slab": [-6.85, -2.73], "upper_half": [-6.86, -2.73]}, "after": {"whole_slab": [-7.37, -4.68], "upper_half": [-7.37, -4.68]}}, "HSE06": {"before": {"whole_slab": [-7.54, -2.34], "upper_half": [-7.55, -2.34]}, "after": {"whole_slab": [-7.84, -4.36], "upper_half": [-7.84, -4.36]}}}, "rise_of_the_vacuum_level_over_the_held_atoms'_potential": {"r²SCAN+rVV10": 1.68, "RPBE": 1.64, "rev-vdW-DF2": 1.48, "HSE06": 1.71}}, "other_structures": {"others_that_r²SCAN+rVV10_relaxed_to_within_0.01_to_0.2_eV_a_cell": 0, "some_with_other_sites_or_bonds (which needn't be the next lowest)": [{"r²SCAN+rVV10_energy_above_this_one_eV_a_cell": 0.23, "added_atoms": "9 Br bonded to 2 Zr; 3 Br bonded to 1 Zr; 2 Br bonded to 2 Zr, with at least one of those over 0.6 Å above it. Broken bonds of the surface's own: 3. New ones: 3."}, {"r²SCAN+rVV10_energy_above_this_one_eV_a_cell": 1.03, "added_atoms": "5 Br bonded to 1 Zr; 4 Br bonded to 2 Zr; 3 Br bonded to 2 Zr, with at least one of those over 0.6 Å above it; 1 Br bonded to 3 Zr; 1 Br bonded to 3 Zr, with at least one of those over 0.6 Å above it. Broken bonds of the surface's own: 2."}]}, "structure": {"about": "Relaxed in r²SCAN+rVV10, in Cartesian Å, and without its 45 deepest atoms.", "cell": [[11.97, 0.0, 0.0], [-4.981, 11.115, 0.0], [0.0, 0.0, 28.0]], "added": ["Br 8.30 7.69 15.16", "Br 4.64 6.59 14.60", "Br 6.59 10.67 13.74", "Br 3.10 0.03 12.67", "Br 4.74 3.42 12.52", "Br -1.32 7.41 12.51", "Br 1.85 6.09 12.31", "Br 7.14 5.97 11.93", "Br 0.61 2.83 11.64", "Br 1.27 10.21 11.60", "Br 9.01 2.32 11.59", "Br 4.27 8.64 11.32", "Br 11.53 0.12 9.85", "Br 6.01 7.25 8.77"], "others": ["Zr -3.50 9.13 13.09", "Zr 4.46 6.08 12.15", "O 7.90 8.84 11.28", "O -2.29 5.43 10.30", "O 3.98 5.35 10.26", "O 3.29 1.77 10.19", "O -1.56 9.15 9.97", "Zr -0.68 11.05 9.93", "Zr -1.19 3.77 9.89", "O 5.69 1.56 9.81", "Zr -1.06 7.11 9.75", "O 0.12 5.29 9.73", "Zr 4.50 3.39 9.69", "O 0.90 7.71 9.66", "Zr 2.08 5.91 9.48", "Zr -3.55 9.32 9.46", "O 6.52 3.97 9.45", "Zr 7.54 2.00 9.38", "Zr 7.94 5.41 9.31", "Zr 2.24 9.25 9.20", "Zr 1.55 1.87 9.18", "O 8.04 0.10 8.92", "O -3.07 7.40 8.90", "O 2.46 3.82 8.88", "O -2.56 11.09 8.72", "O 8.99 3.56 8.71", "O 3.11 7.47 8.60", "O 0.47 10.20 8.45", "O -0.19 2.85 8.40", "O -1.06 6.68 7.65", "O 4.54 2.97 7.65", "O 5.09 10.19 7.53", "O -3.98 9.36 7.28", "O 1.68 5.71 7.28", "O 7.31 2.03 7.28", "O 8.04 5.56 7.18", "O 1.80 1.91 7.09", "O 2.42 9.35 7.05", "Zr 8.55 0.11 6.81", "Zr 2.83 3.90 6.76", "Zr -2.80 7.54 6.76", "O 4.15 5.48 6.69", "O 9.77 1.76 6.62", "O -1.56 9.16 6.61", "Zr 2.97 7.34 6.50", "Zr -2.72 10.97 6.50", "Zr 8.63 3.58 6.49", "Zr 0.40 9.75 6.32", "O 4.23 0.48 6.30", "Zr -0.27 2.32 6.30", "O -1.39 4.19 6.25", "Zr 6.04 6.01 6.21", "Zr 6.17 9.48 6.09", "Zr -0.08 5.80 6.08", "Zr 5.53 2.08 6.06", "O 4.90 7.84 6.02"]}, "run_times": ["r²SCAN+rVV10 relaxation of the starting surface in our DFT code, with other functionals' single points (108 atoms): 527 s on 16 vCPUs (AMD EPYC).", "r²SCAN+rVV10 relaxations of a gas in our DFT code, with other functionals' single points, 5 runs (2 to 5 atoms): 143 to 800 s each on 8 vCPUs (AMD EPYC, Intel Xeon).", "relaxations with the treatment undone, on the learned potential PET-MAD-S (1.6): 98 s on 16 vCPUs (Intel Xeon 6975P-C).", "HSE06 single points in our DFT code, from r²SCAN+rVV10's states (108 atoms): 49 s on one H200.", "basin hopping on the learned potentials PET-MAD-XS and PET-MAD-S (1.6), 5 runs (115 atoms): 2,840 to 4,746 s each on 16 vCPUs (AMD EPYC, Intel Xeon).", "random changes to structures, with no calculation: 7 s on 4 vCPUs (Intel Xeon).", "relaxations with a learned potential, and not DFT, 5 runs (115 atoms): 2 to 11 s each on one shared H100.", "r²SCAN+rVV10 relaxations of a coverage's candidates in our DFT code, with other functionals' single points, 2 runs (115 atoms): 1,224 to 2,612 s each on 16 vCPUs (AMD EPYC, AMD EPYC 9755).", "r²SCAN+rVV10 relaxations of the surfaces that products leave behind, in our DFT code, with other functionals' single points (110 atoms): 1,347 s on 16 vCPUs (AMD EPYC 9755).", "HSE06 single points in our DFT code, from r²SCAN+rVV10's states (115 atoms): 91 s on one H100."]}